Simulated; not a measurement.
{"formula": "GaAsO4", "space_group": "P3_121", "property": "the elastic constants, and the bulk, shear and Young's moduli", "method": {"name": "small strains, starting from the crystal as relaxed in MS2", "program": "VASP 6.6.1", "run_in": "MS2", "as_run": ["VASP strained the relaxed crystal, in MS2."], "by_quantity": ["bulk modulus: MS2, Hill's mean"], "in_general": "The cell is strained slightly along each independent direction, its atoms are relaxed, and the elastic constants are read from the stresses, in the ground state's own method and magnetic order. The moduli are Hill's means for a dense polycrystal at 0 K. They say how a perfect crystal gives at first, and nothing of when it yields or breaks. Our DFT code, VASP or ABINIT gives the forces and stresses, and our own scripts fit the constants to them. Outside our DFT code they also relax the atoms, and they correct VASP's stress for its cutoff."}, "notes": ["VASP strained the relaxed crystal, in MS2."], "structure": {"cell": {"a": 4.997, "c": 11.46}, "sites": [["Ga", "3a", 0.4521, 0, "1/3"], ["As", "3b", 0.4508, 0, "5/6"], ["O", "6c", 0.0773, 0.6822, 0.2838], ["O", "6c", 0.1015, 0.7041, 0.7959]], "relaxed_in": "MS2", "starting_structure": "a measured one from the Crystallography Open Database"}, "values": {"bulk_modulus_in_GPa": 36, "shear_modulus_in_GPa": 23, "Young's_modulus_in_GPa": 58}, "notes_on_the_results": {"notes": ["Elastic constants in GPa (atoms relaxed under strains of about 1%, x along a and y in the plane of a and b): C₁₁ = 54.8, C₁₂ = 18.1, C₁₃ = 23.5, C₃₃ = 99.3, C₄₄ = 26.8, C₁₄ = −0.8.", "A polycrystal, by Hill's mean: bulk modulus 36.1 GPa, shear modulus 23.3 GPa, Young's modulus 57.6 GPa, Poisson's ratio 0.23."]}, "run_times": {"this_calculation": ["The learned potential PET-OMat, finite-difference Hessian to precondition DFT's relaxation, 5 runs (18 atoms): 10 to 15 s each on 4 vCPUs (AMD EPYC), summing to 69 s.", "VASP, MS2 relaxation in a fixed cell for the elastic constants, 5 runs (18 atoms, 72 k-points): from 4.8 min (2 steps) to 29 min (6 steps) on 16 vCPUs, summing to 83 min.", "Together these used 22 vCPU-hours."]}}